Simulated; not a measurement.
{"reaction": "Ag(C5Me5) → Ag + C5Me5", "what": "Loss of C5Me5 from (pentamethylcyclopentadienyl)silver as a radical, in the gas", "ligands": {"C5Me5": "pentamethylcyclopentadienyl"}, "about": "Each species is calculated as one uncharged molecule in vacuum, in its lowest form found, whatever its form in a real solid, liquid or vapour. Molecules are chosen to fill series, and some have never been made.", "series": ["Loss of C5Me5 from M(C5Me5) as a radical, in the gas", "Loss of X from AgX as a radical, in the gas"], "method": {"program": "The DFT code, in Gaussian basis sets, with all electrons and scalar relativity (X2C).", "structures": "Shapes, conformers and spins were searched with the learned potential OrbMol-v2. The lowest few of each spin were then relaxed in PBE0-D3(BJ), which also gave the harmonic vibrations. That used x2c-TZVPPall on C and H, and the energies' basis on other atoms.", "energies": "Single points on those structures, each with a search for lower electronic states, in x2c-TZVPPall (quadruple zeta from K on) with added diffuse functions, and with no counterpoise correction. Open shells are unrestricted, and so is a singlet where that lowers it. Each species has the spin that is lowest in ωB97M-V, which is the main method. ωB97M(2) is a double hybrid. Its second-order term can fail badly for a partly filled d shell, above all in the first row.", "CCSD(T)": "On restricted Hartree–Fock orbitals, in x2c-TZVPPall, plus MP2's change on going to x2c-QZVPPall with added diffuse functions. Hf to Hg instead have cc-pwCVTZ-PP and cc-pwCVQZ-PP, with core potentials. The valence is correlated, with any shells just under it, and the rest is frozen. It isn't extrapolated to a complete basis.", "thermal_terms": "An ideal gas at 1 bar, of rigid rotors with PBE0-D3(BJ)'s unscaled harmonic vibrations. The entropy of modes under about 100 cm⁻¹ is damped by Grimme's formula. Only one conformer counts, so entropies and free energies of floppy molecules are rough. All the methods share these terms, and the spin–orbit shift.", "charges_and_bond_orders": "Intrinsic charges and spin populations come from the DFT code's own form of intrinsic atomic orbitals, and bond orders are Wiberg–Mayer indices in similar orbitals.", "spin_orbit_coupling": "Its shift is that of self-consistent two-component PBE0, in a triple-zeta basis with spin–orbit core potentials on heavy atoms. A light degenerate radical has its first-order lowering instead, and a free F, Cl or Br atom has its hydride's shift plus that lowering (an atom's from the DFT code's built-in PBE atom)."}, "check_against_measurements": "This reaction counts as unchecked, as the check had too few cases like it. On 30 measured transition metals' bond enthalpies (nearly all to F, Cl or methyl, and none of them to Zr or Hf), ωB97M-V is off by a mean of 18 kJ/mol (4.8%), and passes the marks that were set beforehand.", "check_of_the_search": "Of 139 random reactions that were searched again, with 2.5 times the effort and other random starts, 0 of 263 species and 2 of 32 saddles came out over 4 kJ/mol lower. The largest fall in a barrier was 41 kJ/mol (13%). The reaction enthalpies moved by a mean of 0.1 kJ/mol (0.04%). That leaves out 1 whose repeat hadn't ended.", "products_less_reactants": {"enthalpy_at_298_K_kJ_per_mol": {"ωB97M-V": 109.5, "PBE0-D3(BJ)": 101.8, "r²SCAN-D4": 108.9, "ωB97M(2)": 117.7, "CCSD(T)": 128.2}, "agreement": "The 5 values agree on its sign. They span 26 kJ/mol, or 24% of ωB97M-V's.", "its_parts_kJ_per_mol": {"ωB97M-V electronic energy": 113.6, "spin–orbit shift": 0.7, "PBE0-D3(BJ) zero-point energy": -7.4, "heating to 298 K": 2.5}, "PBE0-D3(BJ)_entropy_at_298_K_J_per_mol_K": 122, "ωB97M-V_Gibbs_energy_at_1_bar_kJ_per_mol": {"298 K": 73, "500 K": 47, "700 K": 22}, "D3(BJ)_dispersion's_part_of_PBE0's_value_kJ_per_mol": 15.6}, "the_broken_bond_in_PBE0-D3(BJ)": {"ligand": "C5Me5", "binds": "by 1 of its 5 possible donor atoms", "distances_Å": {"Ag–C": [2.176, 2.777, 2.777, 3.453, 3.453]}, "sum_of_those_bonds'_orders": 0.88, "relaxed_force_constant_N_per_m": 119, "ligand's_intrinsic_charge_e": -0.38, "ligand's_Bader_charge_e": -0.28, "electronic_energy_to_part_the_unrelaxed_fragments_kJ_per_mol": 146, "their_relaxation_afterwards_kJ_per_mol": {"the rest": 0, "the ligand": -40}}, "ceilings_on_the_rate": {"method": "A rough ceiling, as no path was searched: the equilibrium constant, times the rate at which the two products would rejoin if every collision of hard spheres 5 Å across did so, and at most kT/h. A barrier to rejoining, a change of spin or the need to line up makes the real rate lower, perhaps by powers of ten. It's the forward rate alone, in the high-pressure limit, so a small molecule at a reactor's pressure can be far slower, and a surface far faster. The rates aren't checked against measurements, and an error of 10 kJ/mol changes one 8-fold at 300 °C. The methods share their entropies, whose error can be tenfold too, and isn't in the spread.", "200 °C": {"log10_of_the_rate_per_s": {"ωB97M-V": 4.1, "PBE0-D3(BJ)": 4.9, "r²SCAN-D4": 4.1, "ωB97M(2)": 3.2, "CCSD(T)": 2.0}, "spread_across_methods_in_powers_of_ten": 2.9, "in_ωB97M-V": {"set_by": "the products' parting", "ΔH_kJ_per_mol": 110, "log10_of_the_prefactor_of_exp(−ΔH/RT)_per_s": 16.2}}, "300 °C": {"log10_of_the_rate_per_s": {"ωB97M-V": 6.2, "PBE0-D3(BJ)": 6.9, "r²SCAN-D4": 6.2, "ωB97M(2)": 5.4, "CCSD(T)": 4.5}, "spread_across_methods_in_powers_of_ten": 2.4, "in_ωB97M-V": {"set_by": "the products' parting", "ΔH_kJ_per_mol": 110, "log10_of_the_prefactor_of_exp(−ΔH/RT)_per_s": 16.2}}, "400 °C": {"log10_of_the_rate_per_s": {"ωB97M-V": 7.6, "PBE0-D3(BJ)": 8.2, "r²SCAN-D4": 7.7, "ωB97M(2)": 7.0, "CCSD(T)": 6.2}, "spread_across_methods_in_powers_of_ten": 2.1, "in_ωB97M-V": {"set_by": "the products' parting", "ΔH_kJ_per_mol": 110, "log10_of_the_prefactor_of_exp(−ΔH/RT)_per_s": 16.1}}}, "species": [{"species": "Ag(C5Me5)", "name": "(pentamethylcyclopentadienyl)silver", "formula": "C10H15Ag", "spin": "singlet", "spins_tried": ["singlet", "triplet"], "starts_relaxed": {"by the learned potential": 30, "by DFT, until clearly higher": 3}, "in_PBE0-D3(BJ)": {"bonds_to_the_centre": [{"ligand": "C5Me5", "count": 1, "binds": "by 1 of its 5 possible donor atoms", "distances_Å": {"Ag–C": [2.176, 2.777, 2.777, 3.453, 3.453]}, "sum_of_those_bonds'_orders": 0.88, "relaxed_force_constant_N_per_m": 119, "ligand's_intrinsic_charge_e": -0.38}], "centre's_charge_e": {"intrinsic": 0.38, "Bader": 0.28}, "dipole_moment_D": 2.31, "highest_filled_level_eV": -5.07, "orbital_gap_eV": 2.79, "zero_point_energy_kJ_per_mol": 577.9, "entropy_at_298_K_J_per_mol_K": 491, "strongest_harmonic_infrared_bands_[cm⁻¹,km/mol]": [[954, 42], [1337, 105], [3002, 48], [3021, 221], [3129, 59]], "atoms_Å": "Ag 0.000 0.000 0.000; C -3.444 -0.891 2.995; C -2.310 -0.026 2.567; C -0.976 -0.333 2.578; C -0.314 -1.522 3.191; C -0.245 0.806 2.006; C 1.077 1.227 2.592; C -1.263 1.815 1.681; C -0.943 3.197 1.219; C -2.487 1.300 2.012; C -3.821 1.932 1.816; H -3.100 -1.853 3.374; H -4.033 -0.418 3.787; H -4.136 -1.087 2.169; H 0.570 -1.832 2.629; H 0.016 -1.315 4.216; H -0.986 -2.379 3.238; H 0.915 1.628 3.601; H 1.775 0.394 2.681; H 1.560 2.010 2.005; H -0.670 3.848 2.057; H -0.105 3.211 0.519; H -1.793 3.662 0.716; H -4.359 2.038 2.763; H -3.738 2.925 1.374; H -4.460 1.330 1.161"}}, {"species": "Ag", "name": "silver atom", "formula": "Ag", "spin": "doublet", "⟨S²⟩_in_ωB97M-V": 0.75, "in_PBE0-D3(BJ)": {"centre's_intrinsic_spin_population": 1.0, "dipole_moment_D": 0.0, "highest_filled_level_eV": -5.29, "orbital_gap_eV": 2.48, "zero_point_energy_kJ_per_mol": 0.0, "entropy_at_298_K_J_per_mol_K": 173, "atoms_Å": "Ag 0.000 0.000 0.000"}}, {"species": "C5Me5", "name": "pentamethylcyclopentadienyl radical", "formula": "C10H15", "smiles": "C[C]1C(C)=C(C)C(C)=C1C", "spin": "doublet", "⟨S²⟩_in_ωB97M-V": 0.767}], "run_times": ["search over shapes, conformers and spins, with the learned potential OrbMol-v2, 2 runs (25 to 26 atoms): 55 to 73 s each on 4 vCPUs (AMD EPYC, Intel Xeon).", "PBE0-D3(BJ) relaxations and vibrations, in the DFT code (26 atoms): 564 s on 16 vCPUs (AMD EPYC).", "single points in four functionals, with PBE0's charges and bond orders, in the DFT code (26 atoms): 416 s on 16 vCPUs (AMD EPYC).", "PBE0-D3(BJ) relaxations and vibrations, in the DFT code (1 atoms): 11 s on 4 vCPUs (AMD EPYC).", "single points in four functionals, with PBE0's charges and bond orders, in the DFT code (1 atoms): 19 s on 4 vCPUs (AMD EPYC).", "PBE0-D3(BJ) relaxations and vibrations, in the DFT code (25 atoms): 180 s on 8 vCPUs (AMD EPYC).", "single points in four functionals, with PBE0's charges and bond orders, in the DFT code (25 atoms): 133 s on 8 vCPUs (AMD EPYC).", "PBE0 single points without and with spin–orbit coupling, in the DFT code, 2 runs (25 to 26 atoms): 52 to 63 s each on 8 vCPUs (AMD EPYC).", "CCSD(T) in a triple-zeta basis, and MP2 in a quadruple-zeta one, in the DFT code, 2 runs (25 to 26 atoms): 49 to 71 s each on one H200.", "PBE0 single points without and with spin–orbit coupling, in the DFT code (1 atoms): 4 s on 4 vCPUs (AMD EPYC).", "CCSD(T) in a triple-zeta basis, and MP2 in a quadruple-zeta one, in the DFT code (1 atoms): 6 s on 4 vCPUs (AMD EPYC).", "PBE0-D3(BJ) single points of the two unrelaxed fragments, in the DFT code (25 atoms): 15 s on 8 vCPUs (AMD EPYC)."]}